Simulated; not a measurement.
{"formula": "AlN", "crystal": "AlN", "space_group": "P6_3mc", "property": "how much a point defect lowers the lattice thermal conductivity", "of": {"defect": "Ga on Al's site", "site": "2b (0.3333, 0.6667, 0.0017)", "charge": 0, "unpaired_electrons": 0, "guest's_distance_from_that_site_in_r²SCAN_Å": 0.01, "masses_amu": {"Ga": 69.7, "Al": 27.0}, "1e20_per_cm3_as_percent_of_the_atoms": 0.1}, "series": ["Defects on Al's site in AlN, at a charge of 0, as scatterers of heat", "Ga on Al's site in AlN, at each charge, as a scatterer of heat", "Ga on Al's site in different crystals, at a charge of 0, as a scatterer of heat"], "method": {"programs": "VASP 6.6.1 for the forces, phono3py 4.13 for three-phonon scattering and the Boltzmann equation, FourPhonon 1.3 for four-phonon scattering, and our own scripts for the sum over the three lowest branches, isotope scattering (by Tamura's formula), relaxations, force constants and T-matrix", "steps": ["The defect's spin and starting structure were taken from a separate search of ours in VASP, among several structures. By that search's energies in r²SCAN, set against HSE06's band edges, this is its stable charge for Fermi levels from 0 to 5.6 eV above the valence-band top, in a gap of 5.6 eV.", "It was relaxed in r²SCAN in supercells of 72 and 192 sites, and from r²SCAN's structure in HSE06 and in PBEsol in 72, each at that method's own lattice constants. Since one k-point can distort a defect in the small supercell, r²SCAN relaxed it there with 3 symmetric ones, and the force that one alone then leaves was taken out of the other two methods' relaxations. Its distances and stretching constants are given for the large supercell in r²SCAN, and for the small one in the other two.", "In each of those, force constants were calculated for the guest and its first neighbours, and for any far-moved or spin-bearing atoms and their neighbours, by moves of ±0.02 Å, with symmetry used for equivalent atoms. In r²SCAN's small supercell that was done for the nearest 18 atoms, out to about the second neighbours, and every method takes the outer ones' part from there. HSE06 and PBEsol take the change from the small supercell to the large one from r²SCAN. Further out, to about 9 Å, the change in the force constants comes from the defect's strain and the pure crystal's third-order constants.", "Each phonon's rate of scattering is the T-matrix's, which holds to all orders for one defect in an endless crystal (after Mingo and others, 2010). It's averaged over the defect's orientations, multiplied by the concentration, and added to the phonon's other rates. A rate that is given for a frequency is a weighted mean over the phonons within about 12% of it, each scaled to it as the fourth power (or within about 20% and as the square, for the pure crystal's). So near a sharp resonance it can be far from the rate at that very frequency. Mass and bonds interfere, so their separate parts don't add up to the whole. A resonance here is a frequency at which one scattering channel's phase shift rises through an odd multiple of π/2, where that channel scatters as strongly as it can. It may be sharp or very broad, and is counted only if the shift goes on by at least 0.1π before it falls back. The shifts are found with the crystal's spectrum smoothed over about 0.2% of its highest frequency, so a resonance that needs a sharper feature of that spectrum, such as a flat band's edge, isn't counted. In 200 tests on coarser grids of frequencies and wavevectors, 96% gave the same result within 3%. In the others the lowest resonance moved by up to 60%, or was found on only one grid.", "The pure crystal was relaxed in each method, at 0 K and with no thermal expansion. HSE06's was relaxed in r²SCAN with the hybrid's change in the forces and stress added, as found in a supercell of 72 atoms.", "Its harmonic force constants come from moving each atom by ±0.02 Å, in r²SCAN in a supercell of 192 atoms. HSE06's and PBEsol's are those, plus the method's own difference from r²SCAN in 72 atoms. Each supercell has one k-point, away from Γ, and a cutoff of 420 eV. The dipoles' long-range part has VASP's Born charges in PBEsol, and the electronic permittivity in r²SCAN from our DFT code. It's multiplied by 1.01 in HSE06 and 0.92 in PBEsol, as fitted to their distant force constants.", "Its third- and fourth-order constants were fitted to the forces in small, randomly shaken supercells, in r²SCAN and in PBEsol. HSE06 has no fit of its own. It takes r²SCAN's, with the third order multiplied by 0.99, the ratio of the two methods' cubic forces in one shaken supercell.", "The conductivity is the lattice's alone, with three-phonon, four-phonon and natural isotope scattering, and is a mean over directions unless one is named. Relaxation times were summed over a mesh of 10,625 wavevectors, except in the three lowest branches, which our own script summed over 6,000 distinct ones that crowd towards Γ. There the three- and four-phonon rates are interpolated, with the three-phonon ones near Γ calculated on meshes two and four times as fine. For longer waves than were calculated, both are taken to fall as the square of the frequency. What the full solution of the Boltzmann equation adds to the relaxation times' result was taken from a mesh of 2,025 wavevectors, and the tunnelling between branches was added."], "known_error": "This method missed our pass mark against measurements at 300 K. For 11 impurities that give few free carriers, r²SCAN's added thermal resistivity is typically off by a factor of 1.6, either way, where the mark was 1.5. The worst three are off by 2.5 to 3, and the conductivity itself typically by 22%. Of 21 pairs of their samples that differ clearly, 15 are in the right order. A twelfth impurity gave no result. The change in the force constants is cut off beyond the nearest atoms, in every method alike. Against r²SCAN's own forces for a frozen sound wave, on ten dopants, that put the bonds' part of the scattering off by about 10% in the middle of the acoustic band, and by a typical factor of 1.5 (2.7 at worst) at the lowest frequencies tested, either way. Against published calculations of 12 defects, r²SCAN's added resistivity is within 40% for nine. For three shallow dopants it's about two to four times smaller than theirs, which we haven't explained."}, "results": {"r²SCAN": {"mean_conductivity_at_300_K_W_per_m_K": {"pure": 339, "1e17 per cm³": 338, "1e18 per cm³": 333, "1e19 per cm³": 294, "1e20 per cm³": 179, "1e21 per cm³": 67.4}, "defects_per_cm3_that_lower_it_by": {"a tenth": 6.9e+18, "half": 1.2e+20}, "with_1e20_defects_per_cm3": {"fall_at_300_K_percent": 47, "added_thermal_resistivity_at_300_K_m_K_per_kW": 2.6, "conductivity_at_300_K_with_part_of_the_scattering_W_per_m_K": {"the change of mass alone": 188, "the change of the bonds alone": 324}, "other_conductivities_W_per_m_K": {"across c, at 300 K": {"pure": 347, "with_defects": 179}, "along c, at 300 K": {"pure": 324, "with_defects": 178}, "at 200 K": {"pure": 724, "with_defects": 269}, "at 400 K": {"pure": 219, "with_defects": 136}, "at 600 K": {"pure": 129, "with_defects": 92.6}, "with boundaries that limit free paths to 20 nm, at 300 K": {"pure": 36.8, "with_defects": 30.7}, "with boundaries that limit free paths to 100 nm, at 300 K": {"pure": 103, "with_defects": 66.3}, "with boundaries that limit free paths to 1000 nm, at 300 K": {"pure": 227, "with_defects": 114}}, "below_which_half_of_the_heat_is_carried_by_relaxation_times_at_300_K": {"frequency_THz": {"pure": 5.4}, "free_path_nm": {"pure": 280}}, "mean_scattering_rates_of_phonons_at_300_K_per_ns": {"2 THz": {"by_the_defects": 0.37, "by_their_mass_alone": 0.33, "by_their_bonds_alone": 0.0065, "in_the_pure_crystal": 3.2}, "3 THz": {"by_the_defects": 2.7, "by_their_mass_alone": 2.2, "by_their_bonds_alone": 0.033, "in_the_pure_crystal": 7.0}, "4 THz": {"by_the_defects": 16, "by_their_mass_alone": 10, "by_their_bonds_alone": 0.11, "in_the_pure_crystal": 13}, "6 THz": {"by_the_defects": 200, "by_their_mass_alone": 150, "by_their_bonds_alone": 1.0, "in_the_pure_crystal": 32}, "8 THz": {"by_the_defects": 61, "by_their_mass_alone": 59, "by_their_bonds_alone": 8.8, "in_the_pure_crystal": 63}, "12 THz": {"by_the_defects": 58, "by_their_mass_alone": 53, "by_their_bonds_alone": 6.3, "in_the_pure_crystal": 150}}}, "lowest_resonance": {"frequency_THz": 5.9}, "the_guest's_neighbours": [{"to": "3 N", "distance_Å": 1.94, "stretching_constant_eV_per_Å2": 8.6}, {"to": "1 N", "distance_Å": 1.95, "stretching_constant_eV_per_Å2": 7.7}], "Al's_neighbours_in_the_pure_crystal": [{"to": "3 N", "distance_Å": 1.89, "stretching_constant_eV_per_Å2": 9.0}, {"to": "1 N", "distance_Å": 1.9, "stretching_constant_eV_per_Å2": 8.2}], "principal_stiffnesses_against_moving_that_atom_alone_eV_per_Å2": {"Ga": [18.9, 20.6, 20.6], "Al in the pure crystal": [20.8, 23.0, 23.0]}}, "HSE06": {"mean_conductivity_at_300_K_W_per_m_K": {"pure": 334, "1e17 per cm³": 334, "1e18 per cm³": 328, "1e19 per cm³": 291, "1e20 per cm³": 178, "1e21 per cm³": 67.4}, "defects_per_cm3_that_lower_it_by": {"a tenth": 7.1e+18, "half": 1.2e+20}, "with_1e20_defects_per_cm3": {"fall_at_300_K_percent": 47, "added_thermal_resistivity_at_300_K_m_K_per_kW": 2.6, "conductivity_at_300_K_with_part_of_the_scattering_W_per_m_K": {"the change of mass alone": 186, "the change of the bonds alone": 323}, "other_conductivities_W_per_m_K": {"across c, at 300 K": {"pure": 342, "with_defects": 178}, "along c, at 300 K": {"pure": 320, "with_defects": 178}, "at 200 K": {"pure": 712, "with_defects": 268}, "at 400 K": {"pure": 216, "with_defects": 135}, "at 600 K": {"pure": 127, "with_defects": 92.1}, "with boundaries that limit free paths to 20 nm, at 300 K": {"pure": 36.8, "with_defects": 30.7}, "with boundaries that limit free paths to 100 nm, at 300 K": {"pure": 102, "with_defects": 66.2}, "with boundaries that limit free paths to 1000 nm, at 300 K": {"pure": 224, "with_defects": 114}}, "below_which_half_of_the_heat_is_carried_by_relaxation_times_at_300_K": {"frequency_THz": {"pure": 5.3}, "free_path_nm": {"pure": 280}}, "mean_scattering_rates_of_phonons_at_300_K_per_ns": {"2 THz": {"by_the_defects": 0.37, "by_their_mass_alone": 0.34, "by_their_bonds_alone": 0.005, "in_the_pure_crystal": 3.3}, "3 THz": {"by_the_defects": 2.7, "by_their_mass_alone": 2.2, "by_their_bonds_alone": 0.026, "in_the_pure_crystal": 7.1}, "4 THz": {"by_the_defects": 16, "by_their_mass_alone": 11, "by_their_bonds_alone": 0.088, "in_the_pure_crystal": 14}, "6 THz": {"by_the_defects": 190, "by_their_mass_alone": 150, "by_their_bonds_alone": 0.78, "in_the_pure_crystal": 32}, "8 THz": {"by_the_defects": 61, "by_their_mass_alone": 59, "by_their_bonds_alone": 6.5, "in_the_pure_crystal": 65}, "12 THz": {"by_the_defects": 57, "by_their_mass_alone": 53, "by_their_bonds_alone": 4.8, "in_the_pure_crystal": 150}}}, "lowest_resonance": {"frequency_THz": 5.9}, "the_guest's_neighbours": [{"to": "3 N", "distance_Å": 1.93, "stretching_constant_eV_per_Å2": 8.5}, {"to": "1 N", "distance_Å": 1.95, "stretching_constant_eV_per_Å2": 7.6}], "Al's_neighbours_in_the_pure_crystal": [{"to": "3 N", "distance_Å": 1.89, "stretching_constant_eV_per_Å2": 8.8}, {"to": "1 N", "distance_Å": 1.9, "stretching_constant_eV_per_Å2": 7.9}], "principal_stiffnesses_against_moving_that_atom_alone_eV_per_Å2": {"Ga": [19.0, 20.5, 20.5], "Al in the pure crystal": [20.6, 22.8, 22.8]}}, "PBEsol": {"mean_conductivity_at_300_K_W_per_m_K": {"pure": 308, "1e17 per cm³": 308, "1e18 per cm³": 303, "1e19 per cm³": 269, "1e20 per cm³": 164, "1e21 per cm³": 61.2}, "defects_per_cm3_that_lower_it_by": {"a tenth": 7.4e+18, "half": 1.2e+20}, "with_1e20_defects_per_cm3": {"fall_at_300_K_percent": 47, "added_thermal_resistivity_at_300_K_m_K_per_kW": 2.9, "conductivity_at_300_K_with_part_of_the_scattering_W_per_m_K": {"the change of mass alone": 172, "the change of the bonds alone": 297}, "other_conductivities_W_per_m_K": {"across c, at 300 K": {"pure": 314, "with_defects": 163}, "along c, at 300 K": {"pure": 297, "with_defects": 166}, "at 200 K": {"pure": 644, "with_defects": 241}, "at 400 K": {"pure": 201, "with_defects": 125}, "at 600 K": {"pure": 118, "with_defects": 85.8}, "with boundaries that limit free paths to 20 nm, at 300 K": {"pure": 35.5, "with_defects": 29.7}, "with boundaries that limit free paths to 100 nm, at 300 K": {"pure": 97.6, "with_defects": 63.7}, "with boundaries that limit free paths to 1000 nm, at 300 K": {"pure": 211, "with_defects": 109}}, "below_which_half_of_the_heat_is_carried_by_relaxation_times_at_300_K": {"frequency_THz": {"pure": 5.2}, "free_path_nm": {"pure": 260}}, "mean_scattering_rates_of_phonons_at_300_K_per_ns": {"2 THz": {"by_the_defects": 0.44, "by_their_mass_alone": 0.4, "by_their_bonds_alone": 0.0064, "in_the_pure_crystal": 3.7}, "3 THz": {"by_the_defects": 3.3, "by_their_mass_alone": 2.7, "by_their_bonds_alone": 0.033, "in_the_pure_crystal": 7.8}, "4 THz": {"by_the_defects": 21, "by_their_mass_alone": 14, "by_their_bonds_alone": 0.11, "in_the_pure_crystal": 15}, "6 THz": {"by_the_defects": 160, "by_their_mass_alone": 140, "by_their_bonds_alone": 1.2, "in_the_pure_crystal": 36}, "8 THz": {"by_the_defects": 63, "by_their_mass_alone": 58, "by_their_bonds_alone": 5.9, "in_the_pure_crystal": 70}, "12 THz": {"by_the_defects": 53, "by_their_mass_alone": 48, "by_their_bonds_alone": 4.7, "in_the_pure_crystal": 180}}}, "lowest_resonance": {"frequency_THz": 5.7}, "the_guest's_neighbours": [{"to": "3 N", "distance_Å": 1.94, "stretching_constant_eV_per_Å2": 8.2}, {"to": "1 N", "distance_Å": 1.95, "stretching_constant_eV_per_Å2": 7.4}], "Al's_neighbours_in_the_pure_crystal": [{"to": "3 N", "distance_Å": 1.89, "stretching_constant_eV_per_Å2": 8.8}, {"to": "1 N", "distance_Å": 1.9, "stretching_constant_eV_per_Å2": 7.9}], "principal_stiffnesses_against_moving_that_atom_alone_eV_per_Å2": {"Ga": [18.0, 19.3, 19.3], "Al in the pure crystal": [19.6, 21.8, 21.8]}}}, "agreement": "At 300 K, 1e20 of these defects per cm³ lower the mean conductivity by 47% in r²SCAN, 47% in HSE06 and 47% in PBEsol. So the methods agree closely on the added resistivity, whose largest value is 1.09 times the smallest. Beside that of the Al that it replaces, the guest's mean stiffness is 10% lower in r²SCAN, 9% lower in HSE06 and 11% lower in PBEsol. In every method the change of mass alone scatters more than that of the bonds. The lowest resonance is at 5.9 THz in r²SCAN, 5.9 THz in HSE06 and 5.7 THz in PBEsol.", "structure": {"host": {"cell_in_Å": {"r²SCAN": {"a": 3.105, "c": 4.976}, "HSE06": {"a": 3.104, "c": 4.975}, "PBEsol": {"a": 3.113, "c": 4.982}}, "sites_in_r²SCAN": [["Al", "2b", 0.3333, 0.6667, 0.0017], ["N", "2b", 0.3333, 0.6667, 0.3833]], "starting_structure": "a measured one from the Crystallography Open Database"}, "the_guest's_place_in_r²SCAN_as_fractions_of_the_cell": [0.333, 0.667, 0.004], "nearby_atoms_in_r²SCAN_in_Å_from_the_guest_with_x_along_a_and_y_in_the_plane_of_a_and_b": [["Ga", 0.0, 0.0, 0.0], ["N", 1.59, -0.92, -0.62], ["N", 0.0, 1.84, -0.62], ["N", -1.59, -0.92, -0.62], ["N", 0.0, 0.0, 1.95], ["Al", 1.56, -0.9, 2.49], ["Al", 0.0, 1.8, 2.49], ["Al", -1.56, -0.9, 2.49], ["Al", 1.56, -0.9, -2.51], ["N", 0.0, 0.0, -3.09], ["Al", 0.0, 1.8, -2.51], ["Al", -1.56, -0.9, -2.51], ["Al", -1.56, 2.7, -0.01], ["Al", 1.56, -2.7, -0.01], ["Al", 3.11, 0.0, -0.01], ["Al", 1.56, 2.7, -0.01], ["Al", -3.11, 0.0, -0.01], ["Al", -1.56, -2.7, -0.01]]}, "notes": {"on all the methods": ["These values are for this defect alone, spread at random, with no clusters or precipitates. The higher concentrations may be far more than the crystal can dissolve.", "Spin–orbit coupling is left out.", "In r²SCAN, the added resistivity at 1e20 per cm³ changes by 1.7% without the finest mesh of wavevectors, by relaxation times, and by 0.13% if the second neighbours' own force constants come from the strain alone.", "The pure crystal's own force constants and scattering rates were calculated once beforehand, in 203 core-hours, which the runs below leave out."]}, "run_times": ["r²SCAN relaxation in VASP, 2 runs (72 to 192 atoms): 892 to 1,469 s each on 32 vCPUs (AMD EPYC).", "r²SCAN relaxation in VASP (72 atoms): 534 s on 16 vCPUs (AMD EPYC).", "r²SCAN force constants in VASP (72 atoms): 1,285 s on 16 vCPUs (AMD EPYC).", "the change in the force constants, and the supercell's stability, 4 runs: 1 to 2 s each on 4 vCPUs (AMD EPYC).", "r²SCAN force constants in VASP, 2 runs (192 atoms): 1,100 to 2,754 s each on 32 vCPUs (AMD EPYC, Intel Xeon).", "the T-matrix, and the Boltzmann equation in phono3py, 3 runs: 184 to 225 s each on 16 vCPUs (Intel Xeon).", "the scattering's phase shifts, for any resonances, 3 runs: 65 to 94 s each on 16 vCPUs (Intel Xeon).", "HSE06 relaxation in VASP (72 atoms): 452 s on 16 vCPUs (AMD EPYC).", "HSE06 force constants in VASP (72 atoms): 1,385 s on 16 vCPUs (AMD EPYC).", "PBEsol relaxation in VASP (72 atoms): 48 s on 16 vCPUs (Intel Xeon).", "PBEsol force constants in VASP (72 atoms): 391 s on 16 vCPUs (AMD EPYC)."]}